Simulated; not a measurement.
{"formula": "CsFeTi2O6", "space_group": "C2/c", "property": "refractive index and optical absorption", "method": {"name": "r²SCAN+U by independent particles, moved to HSE06's gap, without excitons, local fields, phonons or spin–orbit coupling", "program": "dft", "known_error": "We have no test on magnets, and in our tests on 54 other crystals with direct gaps over 1.2 eV, it missed the refractive index measured below the gap by 3% on average."}, "notes": ["In a magnet one shift for all transitions is crude, and those within an ion's own shell, which colour many such crystals, are missing.", "The onsets share the error of HSE06's gap. In our tests on 44 magnetic insulators of 3d metals, HSE06 missed the measured gap, mostly an edge of absorption, by 0.7 eV on average, and was usually too wide.", "The remaining notes are on the crystal's structure and ground state.", "In our tests on oxides, the gap in r²SCAN with a U missed measured ones by 0.5 eV on average, and was about as often too wide as too narrow.", "r²SCAN+U can choose the wrong magnetic order, or give one to a crystal that really has none."], "values": {"refractive_index_at_long_wavelengths": 1.92, "electronic_permittivity": 3.7, "refractive_index_at_589_nm": 1.98, "refractive_index_at_589_nm_by_polarisation": {"at 28° from c": 1.91, "along b": 2.02, "at 47° from a": 2.02}, "birefringence_at_long_wavelengths": 0.091, "birefringence_at_589_nm": 0.107, "abbe_number": 21, "onset_of_direct_absorption_at_1_per_μm_eV": 4.09, "onset_above_band_gap_eV": 0.12, "onset_of_direct_absorption_at_10_per_μm_eV": 4.36, "direct_absorption_at_589_nm_per_μm": 0, "efficiency_of_an_ideal_solar_cell_0.5_μm_thick_by_direct_absorption_percent": 0.0}, "structure": {"cell": {"a": 9.045, "b": 12.47, "c": 6.255, "beta": 109.05}, "sites": [["Cs", "4e", 0, 0.1005, 0.25], ["Fe", "4e", 0, 0.7844, 0.25], ["Ti", "8f", 0.1355, 0.4217, 0.1385], ["O", "8f", 0.0475, 0.2978, 0.0104], ["O", "8f", 0.1231, 0.4721, 0.4262], ["O", "8f", 0.1608, 0.1164, 0.7672]], "relaxed_in": "r²SCAN+U (U = 2.5 eV on Fe and 1.4 eV on Ti)", "starting_structure": "a calculated one from the Alexandria database"}, "ground_state": {"method": "r²SCAN+U", "program": "dft", "energy_above_hull_meV_per_atom": 89, "magnetic_order": "antiferromagnetic"}, "notes_on_the_results": {"notes": ["Every transition is moved up by 1.00 eV, which makes the least direct gap 4.06 eV, as in HSE06. The band gap in HSE06 is 3.98 eV, and without phonons nothing is absorbed between the two.", "The transition across r²SCAN+U's least direct gap is weak: its Kane energy 2|p|²/m is 0.03 eV, as a mean over polarisations. That is summed over the 2 transitions within about 0.03 eV of the lowest. The first transition at that point whose mean Kane energy is 1 eV or more lies 1.41 eV higher.", "Some polarisation reaches 1 per μm at 4.08 eV, and at 4.22 eV all of them do, a spread of 0.14 eV. The first polarisation lies at 3° from b and the last at 35° from a, 87° apart.", "Up to 11 eV, the mean ε₂, smoothed by 0.1 eV, has peaks of 3.8 at 6.4 eV, 4.1 at 8.4 eV and 3.5 at 9.4 eV."]}, "run_times": {"this_property": ["HSE06 single point with band energies (40 atoms, 12 k-points, bands at 6 k-points, spin-polarised): 2.5 min on 32 vCPUs (Intel Xeon).", "r²SCAN+U single point with independent-particle optics (40 atoms, 72 k-points, 365 bands, k·p interpolation between the k-points, spin-polarised): 7.2 min on 16 vCPUs (Intel Xeon).", "r²SCAN+U single point with independent-particle optics (40 atoms, 72 k-points, 1 k-point for the optics, 127 empty bands, spin-polarised): 2.7 min on 16 vCPUs (Intel Xeon).", "Together these used 4.0 vCPU-hours."]}}